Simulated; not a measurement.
{"formula": "K2SrP2O6", "space_group": "C2/m", "property": "band gap", "method": {"name": "HSE06, without phonons or spin–orbit coupling, but for the values that name the coupling", "program": "dft"}, "notes": ["HSE06's band edges were sought on its k-mesh, at points where the ground state's bands lie at or near their edges, and where its own levels pointed to a narrower gap. So a place that symmetry doesn't fix is usually taken from those bands, and is only rough.", "Coordinates of k are in the reciprocal axes of the conventional cell."], "structure": {"cell": {"a": 10.23, "b": 5.882, "c": 6.93, "beta": 123.21}, "sites": [["K", "4i", 0.2109, 0, 0.6921], ["Sr", "2a", 0, 0, 0], ["P", "4i", 0.464, 0, 0.3198], ["O", "4i", 0.2853, 0, 0.1703], ["O", "8j", 0.0337, 0.2836, 0.2871]], "relaxed_in": "r²SCAN", "starting_structure": "a calculated one from the Alexandria database"}, "values": {"band_gap_eV": 6.32, "gap_type": "indirect", "valence_top_at": "zone-boundary point k = (0, 0, 0.5)", "conduction_bottom_at": "Γ", "least_direct_gap_eV": 6.82, "least_direct_gap_at": "near k = (0.17, 0, −0.28)", "band_gap_with_spin_orbit_eV": 6.32}, "ground_state": {"method": "r²SCAN", "program": "dft", "energy_above_hull_meV_per_atom": 21, "band_gap_eV": 5.45, "magnetic_order": "none"}, "notes_on_the_results": {"notes": ["Spin–orbit coupling doesn't change the gap in r²SCAN on this structure, and so is taken not to change HSE06's."], "on_the_method": {"known_error": "In our tests on 19 crystals other than halides to which it gave over 6 eV, HSE06 missed the measured gap, mostly an edge of absorption, by 0.65 eV on average, and was usually too narrow."}}, "run_times": {"this_property": ["HSE06 single point with band energies (11 atoms, 36 k-points, bands at 5 k-points): 8 s on 16 vCPUs (AMD EPYC).", "r²SCAN+SOC single point with band energies (11 atoms, 60 k-points, with a search for the band edges over many further k-points): 11 s on 16 vCPUs (AMD EPYC).", "Together these used 5.1 vCPU-minutes.", "Of these, the runs added for a study of the band edges with spin–orbit coupling (methods run: r²SCAN+SOC) used 2.9 vCPU-minutes.", "A calculation may also rest on runs that weren't added for it."]}}